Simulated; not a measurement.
{"formula": "TlAg2CrF8", "space_group": "P2/m", "property": "band gap", "method": {"name": "HSE06, without phonons or spin–orbit coupling, but for the values that name the coupling", "program": "dft", "known_error": "In our tests on 44 magnetic insulators of 3d metals, HSE06 missed the measured gap, mostly an edge of absorption, by 0.7 eV on average, and was usually too wide."}, "notes": ["Whether the gap is direct is judged in the zone of the magnetic cell, which is twice as large as the crystal's primitive cell and folds its bands.", "That is with the moments along c, and is only an estimate, since a magnet's band edges may be other states in the two methods.", "The remaining notes are on the crystal's structure and ground state.", "r²SCAN+U can choose the wrong magnetic order, or give one to a crystal that really has none."], "caution": "The crystal's structure or ground state is in some doubt; see the notes after the results.", "structure": {"cell": {"a": 5.145, "b": 6.639, "c": 5.367, "beta": 91.32}, "sites": [["Tl", "1a", 0, 0, 0], ["Ag", "2l", 0.5, 0.2716, 0.5], ["Cr", "1b", 0, 0.5, 0], ["F", "2m", 0.3102, 0, 0.2581], ["F", "2n", 0.2882, 0.5, 0.222], ["F", "4o", 0.1523, 0.282, 0.811]], "relaxed_in": "r²SCAN+U (U = 1 eV on Cr)", "starting_structure": "a calculated one from the Alexandria database"}, "values": {"band_gap_eV": 2.11, "gap_type": "direct", "least_direct_gap_eV": 2.11, "band_gap_with_spin_orbit_eV": 2.09, "sizes_of_the_largest_moments_within_atomic_spheres_μB": {"Cr": 2.4}}, "ground_state": {"method": "r²SCAN+U", "program": "dft", "energy_above_hull_meV_per_atom": 48, "band_gap_eV": 0.79, "band_gap_with_spin_orbit_eV": 0.77, "magnetic_order": "antiferromagnetic", "kind_of_order_is_decided_in_this_method": false}, "notes_on_the_results": {"notes": ["The gap with spin–orbit coupling is HSE06's, less the 0.02 eV that the coupling takes from the gap in r²SCAN+U on this structure.", "The remaining notes are on the crystal's structure and ground state.", "The magnetic order is undecided, since the lowest states are too close to rank with confidence.", "The gap depends on the order: in r²SCAN+U and on the same k-points, another state, with a net moment of 3.0 μB per formula unit, has a gap that is 0.13 eV narrower."]}, "run_times": {"this_property": ["HSE06 single point with band energies (24 atoms, 24 k-points, bands at 5 k-points, spin-polarised): 82 s on 16 vCPUs (Intel Xeon)."]}}